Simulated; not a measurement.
{"series": "The ions of MMe3(CH2Ph), in the gas", "what_changes": "the central atom, M", "about": "These values are gathered from the members' own records, and the series may have further members that aren't given here. A pair of members is compared in the methods that have both. The methods disagree on it if two put it in opposite orders, each by more than any stated margin, and it's otherwise too close to tell if one is within that margin. Signs are counted likewise. A percentage is null where the mean size is within the margin. Agreement between methods doesn't show that they're right.", "quantities": [{"quantity": "the vertical ionisation energy, in eV", "methods_and_checks": ["Single points in PySCF, in a triple-zeta basis with diffuse functions (quadruple zeta for CCSD(T)), on ωB97X-D3(BJ) structures, with a shared spin–orbit shift and, unless the value is vertical, zero-point energy. A member may never have been made. The check that follows covers only the members that are marked as within it. On 58 measured vertical ionisation energies of main-group molecules (all closed-shell, and mostly halides, hydrides and organics), ωB97M-V is off by a mean of 0.14 eV (1.3%), which passes the limit of 3% that was set beforehand, as do its trends."], "members": [{"member": "SiMe3(CH2Ph)", "ωB97M-V": 8.34, "PBE0-D3(BJ)": 8.19, "r²SCAN-D4": 8.09, "B2GP-PLYP-D3(BJ)": 8.39}, {"member": "GeMe3(CH2Ph)", "ωB97M-V": 8.24, "PBE0-D3(BJ)": 8.08, "r²SCAN-D4": 7.97, "B2GP-PLYP-D3(BJ)": 8.28}, {"member": "SnMe3(CH2Ph)", "ωB97M-V": 8.02, "PBE0-D3(BJ)": 7.84, "r²SCAN-D4": 7.74, "B2GP-PLYP-D3(BJ)": 8.03}], "agreement": {"margin": 0.05, "all methods": {"on_each_member's_sign": {"agree": 3, "disagree": 0}, "on_each_pair's_order": {"agree": 3, "disagree": 0}}, "PBE0-D3(BJ) against ωB97M-V": {"on_each_member's_sign": {"agree": 3, "disagree": 0}, "on_each_pair's_order": {"agree": 3, "disagree": 0}, "mean_difference": -0.163, "mean_absolute_difference_as_percent_of_the_mean_size": 2.0, "mean_absolute_difference_in_changes_between_members_as_percent_of_their_mean_size": 9.4}, "r²SCAN-D4 against ωB97M-V": {"on_each_member's_sign": {"agree": 3, "disagree": 0}, "on_each_pair's_order": {"agree": 3, "disagree": 0}, "mean_difference": -0.267, "mean_absolute_difference_as_percent_of_the_mean_size": 3.3, "mean_absolute_difference_in_changes_between_members_as_percent_of_their_mean_size": 9.4}, "B2GP-PLYP-D3(BJ) against ωB97M-V": {"on_each_member's_sign": {"agree": 3, "disagree": 0}, "on_each_pair's_order": {"agree": 3, "disagree": 0}, "mean_difference": 0.0333, "mean_absolute_difference_as_percent_of_the_mean_size": 0.4, "mean_absolute_difference_in_changes_between_members_as_percent_of_their_mean_size": 12.5}}}, {"quantity": "the adiabatic ionisation energy, in eV", "methods_and_checks": ["Single points in PySCF, in a triple-zeta basis with diffuse functions (quadruple zeta for CCSD(T)), on ωB97X-D3(BJ) structures, with a shared spin–orbit shift and, unless the value is vertical, zero-point energy. A member may never have been made. Each ion has the lowest form that any start reached. Other isomers weren't searched for, and may lie lower. The check that follows covers only the members that are marked as within it. On 34 measured adiabatic ionisation energies of main-group molecules (mostly small hydrides, halides and alkyls, and none of Ga, In, Sn or Zn), ωB97M-V is off by a mean of 0.16 eV (1.6%), which passes the limit of 3% that was set beforehand, as do its trends."], "members": [{"member": "SiMe3(CH2Ph)", "ωB97M-V": 7.92, "PBE0-D3(BJ)": 7.78, "r²SCAN-D4": 7.69, "B2GP-PLYP-D3(BJ)": 7.99}, {"member": "GeMe3(CH2Ph)", "ωB97M-V": 7.76, "PBE0-D3(BJ)": 7.62, "r²SCAN-D4": 7.53, "B2GP-PLYP-D3(BJ)": 7.82}, {"member": "SnMe3(CH2Ph)", "ωB97M-V": 7.46, "PBE0-D3(BJ)": 7.32, "r²SCAN-D4": 7.23, "B2GP-PLYP-D3(BJ)": 7.52}], "agreement": {"margin": 0.05, "all methods": {"on_each_member's_sign": {"agree": 3, "disagree": 0}, "on_each_pair's_order": {"agree": 3, "disagree": 0}}, "PBE0-D3(BJ) against ωB97M-V": {"on_each_member's_sign": {"agree": 3, "disagree": 0}, "on_each_pair's_order": {"agree": 3, "disagree": 0}, "mean_difference": -0.14, "mean_absolute_difference_as_percent_of_the_mean_size": 1.8, "mean_absolute_difference_in_changes_between_members_as_percent_of_their_mean_size": 0.0}, "r²SCAN-D4 against ωB97M-V": {"on_each_member's_sign": {"agree": 3, "disagree": 0}, "on_each_pair's_order": {"agree": 3, "disagree": 0}, "mean_difference": -0.23, "mean_absolute_difference_as_percent_of_the_mean_size": 3.0, "mean_absolute_difference_in_changes_between_members_as_percent_of_their_mean_size": 0.0}, "B2GP-PLYP-D3(BJ) against ωB97M-V": {"on_each_member's_sign": {"agree": 3, "disagree": 0}, "on_each_pair's_order": {"agree": 3, "disagree": 0}, "mean_difference": 0.0633, "mean_absolute_difference_as_percent_of_the_mean_size": 0.8, "mean_absolute_difference_in_changes_between_members_as_percent_of_their_mean_size": 2.2}}}, {"quantity": "the peak of the total cross section for ionisation by electrons, in Å²", "methods_and_checks": ["The binary-encounter-Bethe (BEB) model, on PySCF's Hartree–Fock orbitals with its threshold moved to DFT's ionisation energy, or on G₀W₀'s levels from ωB97X-D3(BJ). Both have core potentials beyond Ne. On 13 measured peak cross sections of main-group molecules (etchants, CO2 and halides of Si, Ga, Ge and Sn), BEB on Hartree–Fock's levels is off by a mean of 1.54 Å² (20.6%), and it misses the limits that were set beforehand (20% in values, 50% in their differences, and 85% of those with the right sign). On those 13, BEB on G₀W₀'s levels is off by 22.7%, and misses the limits too. On 7 more (alcohols, oxides of nitrogen and C2H2), which are too few to judge, the two are off by 12.5% and 20.6%, or 16.1% and 19.5% with a rough value for SiMe4."], "members": [{"member": "SiMe3(CH2Ph)", "BEB on Hartree–Fock's levels": 26.9, "BEB on G₀W₀'s levels": 30.5}, {"member": "GeMe3(CH2Ph)", "BEB on Hartree–Fock's levels": 27.2, "BEB on G₀W₀'s levels": 30.8}, {"member": "SnMe3(CH2Ph)", "BEB on Hartree–Fock's levels": 28.0, "BEB on G₀W₀'s levels": 31.5}], "agreement": {"BEB on G₀W₀'s levels against BEB on Hartree–Fock's levels": {"on_each_member's_sign": {"agree": 3, "disagree": 0}, "on_each_pair's_order": {"agree": 3, "disagree": 0}, "mean_difference": 3.57, "mean_absolute_difference_as_percent_of_the_mean_size": 13.0, "mean_absolute_difference_in_changes_between_members_as_percent_of_their_mean_size": 9.1}}}, {"quantity": "the mean static electronic polarisability, in Å³", "methods_and_checks": ["ωB97M-V without its VV10 term, in PySCF, with all electrons in x2c-TZVPPall and diffuse functions. The polarisability is the electronic part alone, from the dipole in small static fields. The check that follows covers only the members that are marked as within it. On 16 measured polarisabilities (of hydrides, halides, three metallocenes and OsO4), ωB97M-V is off by a mean of 0.31 Å³ (3.6%), which passes the limit of 6% that was set beforehand, as do its trends."], "members": [{"member": "SiMe3(CH2Ph)", "ωB97M-V": 21.6}, {"member": "GeMe3(CH2Ph)", "ωB97M-V": 22.4}, {"member": "SnMe3(CH2Ph)", "ωB97M-V": 23.9}]}]}